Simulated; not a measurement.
{"formula": "CaSb2O4", "space_group": "P4_2/mbc", "property": "electric field gradients and quadrupole couplings", "method": {"name": "r²SCAN", "program": "dft", "known_error": "In our tests on 74 crystals, 83 quadrupole couplings of various elements lay typically 10% from the measured ones, and within 25% four times in five, though small ones can be far off."}, "notes": ["The gradients are for atoms at rest. Vzz is the tensor's principal value of largest size. A coupling is the size of eQVzz/h, for the isotope's tabulated quadrupole moment Q (Stone, IAEA, INDC(NDS)-0833, 2021). A site's number counts its element's sites in the structure's order.", "Spin–orbit coupling is left out, which can move the gradients at and beside Sb. In our tests it moved some heavy elements' by next to nothing, and Bi's in Bi₂Se₃ by over half.", "The remaining notes are on the crystal's structure and ground state.", "The gap in r²SCAN is typically 20 to 30% too narrow, by our tests."], "caution": "The crystal's structure or ground state is in some doubt; see the notes after the results.", "structure": {"cell": {"a": 9.166, "c": 6.24}, "sites": [["Ca", "4d", 0, 0.5, 0.25], ["Sb", "8h", 0.1752, 0.184, 0], ["O", "8g", 0.1832, 0.6832, 0.25], ["O", "8h", 0.1449, 0.3906, 0]], "relaxed_in": "r²SCAN", "starting_structure": "a guess, made by putting other elements into another crystal's structure, and relaxing or resizing it with learned potentials"}, "values": {"sites": {"Ca": {"Vzz_1e21_V_per_m2": -3.21, "asymmetry": 0.43, "isotope": "43Ca", "quadrupole_coupling_size_MHz": 3.16, "highest_NQR_line_MHz": 0.665}, "Sb": {"Vzz_1e21_V_per_m2": -38.9, "asymmetry": 0.1, "Vzz_axis": "at right angles to c", "isotope": "121Sb", "quadrupole_coupling_size_MHz": 511, "highest_NQR_line_MHz": 153}, "O1": {"Vzz_1e21_V_per_m2": 10.2, "asymmetry": 0.39, "isotope": "17O", "quadrupole_coupling_size_MHz": 6.3, "highest_NQR_line_MHz": 1.84}, "O2": {"Vzz_1e21_V_per_m2": 8.11, "asymmetry": 0.18, "isotope": "17O", "quadrupole_coupling_size_MHz": 5.02, "highest_NQR_line_MHz": 1.5}}}, "ground_state": {"method": "r²SCAN", "program": "dft", "energy_above_hull_meV_per_atom": 52, "magnetic_order": "none"}, "notes_on_the_results": {"notes": ["Among the atoms of Sb, Vzz lies along 4 different directions.", "By Löwdin's projections, Sb's p orbital along the axis of Vzz holds 0.87 electrons, and the two across it 0.53 each on average. These counts move charge from anions to cations, so they compare only between sites with like neighbours, and to about 0.03 electron. In our tests such counts followed large changes of a gradient, but not always those of about 10%.", "The remaining notes are on the crystal's structure and ground state.", "Another structure of this formula, one built by analogy with a form of SrBi₂O₄, in space group C2/m, lies 50 meV per atom below the crystal."]}, "run_times": {"this_property": ["r²SCAN single point with electric field gradients (28 atoms, 72 k-points): 34 s on 4 vCPUs (Intel Xeon).", "r²SCAN single point (28 atoms, 72 k-points): 56 s on 4 vCPUs (Intel Xeon).", "Together these used 6.0 vCPU-minutes."]}}